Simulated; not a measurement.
{"formula": "SrMg3SiN4", "space_group": "I4_1/a", "property": "point defect", "of": {"defect": "Li on Mg's site", "site": ["Mg", "16f", 0.0213, 0.4104, 0.5604]}, "method": {"name": "HSE06 supercell at one k-point, with the atoms held where r²SCAN left them after a search in PBEsol, and corrected for its size", "program": "VASP 6.6.1, with our DFT code for the band gap and the permittivities, and pydefect 0.10.1 for the correction", "known_error": "Only two deep acceptors' levels were checked, which were 0.06 and 0.13 eV deeper than measured; it binds localised holes less deeply than our study in r²SCAN, by up to 2 eV in the widest gaps."}, "notes": ["Only the nearest neighbours are listed, so longer bonds may be left out.", "The remaining notes are on the crystal's structure and ground state.", "The gap in r²SCAN is typically 20 to 30% too narrow, by our tests."], "caution": "Some of these results are doubtful; see the notes after them.", "values": {"host_band_gap_eV": 3.76, "stable_charges": [0, -1], "further_charges_may_be_stable": true, "transition_levels": [{"charges": "0/-1", "above_valence_band_eV": null, "below_conduction_band_eV": null}]}, "structure": {"origin_choice": 2, "cell": {"a": 11.519, "c": 13.543}, "sites": [["Sr", "16f", 0.2393, 0.0113, 0.3248], ["Mg", "16f", 0.0032, 0.3898, 0.8204], ["Mg", "16f", 0.0213, 0.4104, 0.5604], ["Mg", "16f", 0.0264, 0.4044, 0.0621], ["Si", "16f", 0.0358, 0.427, 0.3064], ["N", "16f", 0.0436, 0.096, 0.4171], ["N", "16f", 0.0531, 0.0767, 0.2001], ["N", "16f", 0.0804, 0.0749, 0.6856], ["N", "16f", 0.0934, 0.086, 0.9485]], "relaxed_in": "r²SCAN", "starting_structure": "a measured one from the Crystallography Open Database"}, "ground_state": {"method": "r²SCAN", "program": "our DFT code", "energy_above_hull_meV_per_atom": 0, "magnetic_order": "none"}, "notes_on_the_results": {"notes": ["Charges from +1 to −1 were calculated, in a supercell of 72 atoms whose images lie 10.6 Å apart. There, at one mean-value k-point, away from Γ, VASP relaxed ten defect structures with PBEsol, and then, with r²SCAN, the best at each charge that the defect held. A relaxation stops, often at its first step in the second functional, once it is predicted to gain under 4 meV more in the first or 8 meV in the second, and that gain is counted. One that runs out of steps may have up to 50 meV left. The size correction (after Kumagai and Oba) uses a static permittivity of 16.7 to 17.1 by axis. Of three sites it is on the one that is lowest at a charge of −1, by 0.17 and 0.30 eV in PBEsol. Its other charges were started only there, and on another site its levels may differ.", "VASP then ran HSE06 on two of the defect's structures and on the perfect cell, with the atoms held. Those are the states that were stable in r²SCAN or might become so, and the hybrid hasn't tested any other charge. The valence-band top is the perfect cell's highest level, moved by r²SCAN's step from its k-point to the true top, and the gap of 3.8 eV is HSE06's by our DFT code.", "A carrier is widely spread in the hybrid. In so small a cell its exchange with itself and the size correction then make its level too deep, so that isn't settled. In our tests such acceptors came out 0.15 to 0.35 eV deeper than measured.", "As the Fermi level rises through the gap, the defect's charge goes from 0 to −1. (0/−1) isn't settled, and came out 0.39 eV above the valence-band top and 3.37 eV below the conduction-band bottom. No positive state was found to be stable in the gap (but no starting structure put a second hole into the first one's distortion).", "Counting from the valence-band top, the study from r²SCAN's energies, in the same gap, has (0/−1) at 0.67 eV. That study's energy at a charge of 0 isn't plain r²SCAN's, whose self-interaction tends to spread a carrier. The trapped hole's energy is taken from its orbital, as calculated in the same structure without that carrier.", "At a charge of −1, it has 4 N at 1.97 to 2.26 Å, where Mg had 4 N at 2.00 to 2.18 Å. At a charge of 0, with one unpaired electron and 73% of the atoms' spin on two N, it has 4 N at 2.06 to 2.23 Å, where Mg had 4 N at 2.00 to 2.18 Å.", "At a charge of 0 a carrier has a wide orbital, which in so small a cell gains up to 0.15 eV too much by exchange with itself, so it may be bound that much less. With self-interaction taken out, the study in r²SCAN traps a hole 0.67 eV from the valence-band top, at a charge of 0. Methods can differ by half an eV or more on such a carrier, even on one structure.", "HSE06 often makes so wide a gap too narrow, by a few tenths of an eV or, in the widest, by over 2 eV, so levels may lie further from one edge or both than is given, and one just inside the true gap may be missed."]}, "run_times": {"this_property": ["Our DFT code, r²SCAN single point (72 atoms, 16 k-points): 28 s on 4 vCPUs (Intel Xeon 6975P-C).", "Our DFT code, HSE06 single point with band energies (72 atoms, 2×2×2 k-mesh, bands at 2 k-points): 3.5 min on 32 vCPUs (AMD EPYC).", "Our DFT code, r²SCAN single point with band energies (72 atoms, 3×3×3 k-mesh, bands at 4 k-points): 13 s on 16 vCPUs (AMD EPYC).", "Our DFT code, r²SCAN DFPT Γ-point phonons, permittivity and Born charges with their ground state (72 atoms, 16 k-points, further k-points of its own for the field's response): 5.7 min on 16 vCPUs (AMD EPYC).", "pydefect, finite-size charge corrections, 19 runs: 2 to 3 s each on 4 vCPUs (AMD EPYC), summing to 43 s.", "Its runs, timed or not, include those on the perfect crystal, and the semilocal search for the defect's structures."]}}